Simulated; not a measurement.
{"formula": "Cs3Tl2PuO6", "space_group": "C2/m", "property": "Bader charges", "method": {"name": "r²SCAN+U (U = 1 eV on Pu), with Bader's analysis of the density", "program": "our DFT code", "known_error": "In our tests on over 100 crystals, our DFT code's and VASP's mean charges of an element differed by 0.01 e in the median, and by about 0.3 e at most, in perchlorates, where our DFT code's match a calculation with all the electrons."}, "notes": ["Sites are numbered by element in the order of the structure's list, and are given only where an element's atoms differ by 0.05 e or more.", "A Bader charge is not an oxidation state: in a salt it's usually smaller, and in an alloy it also counts how the atoms share the space.", "Our own script averages the atoms' charges, and gives any maximum of the density on a bond between two like atoms of a non-metal or metalloid to those atoms.", "The values leave out spin–orbit coupling.", "The remaining notes are on the crystal's structure and ground state.", "With spin–orbit coupling a gap in r²SCAN+U is usually too narrow, so it needn't be nearer the real one than the gap without.", "r²SCAN+U can choose the wrong magnetic order, or give one to a crystal that really has none."], "caution": "The crystal's structure or ground state is in some doubt; see the notes after the results.", "values": {"mean_charges_e": {"Cs": 0.83, "Tl": 0.69, "Pu": 2.7, "O": -1.09}, "charges_of_unlike_sites_e": {"O1": -1.02, "O2": -1.13}, "mean_basin_volumes_Å3": {"Cs": 33.3, "Tl": 30.1, "Pu": 13.3, "O": 15.5}}, "structure": {"cell": {"a": 7.183, "b": 11.419, "c": 6.961, "beta": 111.24}, "sites": [["Cs", "2a", 0, 0, 0], ["Cs", "4g", 0, 0.324, 0], ["Tl", "4h", 0, 0.1873, 0.5], ["Pu", "2d", 0, 0.5, 0.5], ["O", "4i", 0.3521, 0, 0.6804], ["O", "8j", 0.1813, 0.3688, 0.6807]], "relaxed_in": "r²SCAN+U (U = 1 eV on Pu)", "starting_structure": "a calculated one from the Alexandria database"}, "ground_state": {"method": "r²SCAN+U", "program": "our DFT code", "energy_above_hull_meV_per_atom": 83, "magnetic_order": "antiferromagnetic", "kind_of_order_is_decided_in_this_method": false}, "notes_on_the_results": {"notes": ["The remaining notes are on the crystal's structure and ground state.", "The ground state's moments on plutonium are the spins alone, without the orbital moments that spin–orbit coupling brings. The real moments on plutonium, and their order, may be quite different, or they may vanish.", "The magnetic order is undecided, since the lowest states are too close to rank with confidence."]}, "run_times": {"this_property": ["Our DFT code, r²SCAN+U single point with Bader charges (24 atoms, 80 k-points, spin-polarised): 76 s on 16 vCPUs (Intel Xeon)."]}}